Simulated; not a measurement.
{"formula": "CoNi2", "space_group": "Immm", "property": "magnetic moments under pressure", "method": {"name": "r²SCAN, from cells of slightly less and more volume with the shape and atoms relaxed, at 0 K", "program": "dft", "known_error": "In our tests of r²SCAN on three strongly magnetic metals, the net moment's fall with pressure was within 12% of the measured one in two of them, but three times too small in YFe₂, and in 29 crystals whose d ln m/d ln V was 1 or more, another meta-GGA found no magnetic order in half, and typically differed by a factor of two in the rest."}, "notes": ["The remaining notes are on the crystal's structure and ground state.", "r²SCAN puts the magnetic metals Cr, Fe and Co too low in energy beside many of their compounds, so one that has been made can seem unstable, most of all where that element is among its competing phases.", "r²SCAN can give a metal moments that are too large, or that the real one lacks, and can choose the wrong order."], "structure": {"cell": {"a": 2.444, "b": 3.525, "c": 7.354}, "sites": [["Co", "2a", 0, 0, 0], ["Ni", "4i", 0, 0, 0.334]], "relaxed_in": "r²SCAN", "starting_structure": "a calculated one from the Alexandria database"}, "values": {"log_moment_slope_with_log_volume": 0.45, "hydrostatic_bulk_modulus_GPa": 223}, "ground_state": {"method": "r²SCAN", "program": "dft", "energy_above_hull_meV_per_atom": 6, "magnetic_order": "ferromagnetic"}, "notes_on_the_results": {"notes": ["With 2% less and more volume (steps of 0.02 in ln V), and the shape and atoms relaxed, in the same magnetic order, the pressure changes by +4.68 and −4.26 GPa, which is a bulk modulus of 223 GPa. Each 1% of volume changes a by 0.32%, b by 0.36% and c by 0.32%.", "The integral of the spin density's size, which is 1.31 μB per atom, changes by −0.91% when squeezed and by +0.87% when stretched, so d ln m/d ln V is 0.45. The net moment changes by −0.021 and +0.020 μB per formula unit."]}, "run_times": {"this_property": ["r²SCAN relaxation in a fixed cell, 8 runs (3 atoms, 6,561 k-points, spin-polarised): from 12 s (1 step) to 23 s (3 steps) on 16 vCPUs (AMD EPYC), summing to 2.2 min."]}}